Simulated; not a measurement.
{"formula": "Ag3TiS4", "space_group": "P-43m", "property": "optical response and colour of a metal", "method": {"name": "r²SCAN+rVV10", "program": "dft", "known_error": "In our tests on 21 metals, its reflectance near 633 nm missed the measured one by 4 percentage points in the median, but by 19 to 28 in copper, TiN and AuAl₂, and in an earlier test by 38 in VN."}, "notes": ["The spectrum is that of independent particles, without local fields or spin–orbit coupling. The free electrons' damping isn't calculated, but taken as 0.1 eV. The transitions between bands are smeared by 0.1 eV, and their lifetimes, which would smooth peaks and dips, are left out.", "A reflectance is a flat surface's at normal incidence, and the colour is that of its mirror reflection in daylight. They and ε are means over polarisations. The film is free-standing and has that mean ε, and the sunlight is AM1.5G. The sphere is far smaller than the wavelength, and a value for a range is a mean over photon energy. The dip is the lowest clear local minimum from 390 to 750 nm, and its place is only rough.", "r²SCAN+rVV10 puts the filled d bands of Ag too high, so any transitions from them begin too low, in a true metal by some tenths of an eV.", "The lowest plasmon is taken as the first energy at which ε₁ rises through zero with an ε₂ under 2, or under 5 if that zero is sharp. The strongest peak of energy loss can lie far higher."], "values": {"unscreened_plasma_energy_of_free_electrons_eV": 2.13, "lowest_plasmon_eV": 0.93, "interband_onset_eV": null, "width_of_clear_window_above_plasmon_eV": 0.51, "reflectance_percent": {"450 nm": 24, "550 nm": 15, "633 nm": 13, "650 nm": 13}, "permittivity_at_633_nm": {"ε1": 4.4, "ε2": 0.95}, "dip_in_reflectance": {"wavelength_nm": 690, "reflectance_percent": 12}, "interband_ε2": {"0.5 eV": 2.9, "0.75 eV": 0.28, "1 eV": 0.0, "1.25 eV": 0.04, "1.5 eV": 1.6, "2 eV": 0.84, "3 eV": 4.3, "5 eV": 3.5}, "colour_CIELAB": {"L*": 46, "a*": 1, "b*": -16, "C*": 16}, "sunlight_absorbed_by_an_opaque_piece_percent": 79, "daylight_through_a_10_nm_film_percent": 90, "absorption_of_a_small_sphere_in_water_um2_per_um3": {"400 to 700 nm": 3.7, "700 to 1350 nm": 3.0}, "mean_interband_ε2_from_800_to_2500_nm": 0.66}, "structure": {"cell": {"a": 5.97}, "sites": [["Ag", "3c", 0, 0.5, 0.5], ["Ti", "1b", 0.5, 0.5, 0.5], ["S", "4e", 0.2781, 0.2781, 0.2781]], "relaxed_in": "r²SCAN+rVV10", "starting_structure": "a calculated one from the Alexandria database"}, "ground_state": {"method": "r²SCAN+rVV10", "program": "dft", "energy_above_hull_meV_per_atom": 116, "magnetic_order": "none"}, "notes_on_the_results": {"notes": ["With the transitions between bands, the lowest plasmon lies at 0.93 eV, where the mean ε₁ rises through zero and ε₂, with the free electrons' part, is 0.57.", "Up to 8 eV, the mean ε₂ of the transitions between bands has local peaks of 2.2 at 1.6 eV, 7.8 at 3.4 eV and 7.3 at 4.5 eV. It is already over 1 at 0.3 eV, the lowest energy that is looked at, so no onset is given. But it falls under 1 higher up. Counting only energies below 5 eV, it stays there longest from 1.87 eV, and that stretch ends at 2.66 eV. It stays under 1 from the plasmon up to 1.44 eV, which is a clear window of 0.51 eV.", "Between 0.5 and 5 eV, a small sphere of it in water absorbs with its most prominent peak at 0.76 eV, where its cross-section for each volume is 66 μm² per μm³ and ε is −3.5 + 1.2i. The sphere's plasmon needs ε₁ near −3.5 and a small ε₂."]}, "run_times": {"this_property": ["r²SCAN+rVV10 single point with independent-particle optics (8 atoms, 250 k-points, 64 empty bands): 3.7 min on 4 vCPUs (AMD EPYC)."]}}